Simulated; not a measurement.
{"formula": "Hf3IrCu2", "space_group": "P-3m1", "property": "orbital make-up of the electronic states", "method": {"name": "r²SCAN, with Löwdin's projections of the states", "program": "our DFT code", "known_error": "In our tests on 61 crystals, our DFT code and VASP agreed within 0.05 eV on a centre and 1 point on a share nine times in ten, but another choice of orbitals often changes a share by 10 to 60% of itself, and typically moves a centre by 0.1 eV, or by 0.3 for an early metal's d and 0.7 for a metal's p."}, "notes": ["Our DFT code projects the states on free atoms' orbitals, made orthogonal by Löwdin's method, and our own script averages over energy, so counts and shares are approximate.", "A shell's centre is the mean energy of the middle 80% of its filled states, over all its element's atoms, and its marks are the means around their 10% and 90% points. Its count includes its share of the bonds, so a formally empty shell has one too.", "Energies are from the Fermi level, and states are counted down to −12 eV, or −17 for Hf 5d. A shell may have gaps between its marks, so its centre is a mean and needn't be a level. Weight in a distant band can pull a mark far out, and the centre too.", "Densities of states are of both spins, and are converged to about 5%, except beside narrow peaks and in dips. Those at the Fermi level are averaged over about 0.1 eV, so beside a steep edge they take in its tail.", "The rest of the states lies in shells that aren't named, such as most elements' outer s, or in no orbital, as between the atoms. Most metals' empty p shells aren't projected on, so their neighbours' counts and shares take in part of that weight.", "These states are calculated without spin–orbit coupling, which would split Hf 5d and Ir 5d."], "structure": {"cell": {"a": 4.566, "c": 5.638}, "sites": [["Hf", "1a", 0, 0, 0], ["Hf", "2d", "1/3", "2/3", 0.3345], ["Ir", "1b", 0, 0, 0.5], ["Cu", "2d", "1/3", "2/3", 0.8513]], "relaxed_in": "r²SCAN", "starting_structure": "a calculated one from the Alexandria database"}, "values": {"filled_shells": {"Hf 5d": {"electrons_per_atom": 3.1, "centre_eV": -2.77, "lower_mark_eV": -5.2, "upper_mark_eV": -0.4}, "Ir 5d": {"electrons_per_atom": 7.9, "centre_eV": -3.75, "lower_mark_eV": -5.0, "upper_mark_eV": -2.3}, "Cu 3d": {"electrons_per_atom": 9.6, "centre_eV": -3.55, "lower_mark_eV": -4.4, "upper_mark_eV": -2.5}}, "states_at_the_fermi_level_per_eV_per_atom": 0.72, "mean_states_per_eV_per_atom_in_ranges_from_the_fermi_level": {"−1.5 to 0 eV": 0.6, "−0.3 to 0 eV": 0.62, "0 to 0.3 eV": 0.58, "0 to 1.5 eV": 0.86}, "shares_at_the_fermi_level_percent": {"Hf 5d": 71, "Cu 3d": 9, "Ir 5d": 3, "the rest": 16}, "states_at_the_fermi_level_per_eV_per_atom_of_its_element": {"Hf 5d": 1.02, "Ir 5d": 0.13, "Cu 3d": 0.2}}, "ground_state": {"method": "r²SCAN", "program": "our DFT code", "energy_above_hull_meV_per_atom": 29, "magnetic_order": "none"}, "notes_on_the_results": {"notes": ["Within 1.5 eV of the Fermi level the density of states, per eV and atom and averaged over about 0.1 eV, is highest (1.61) at +1.25 eV. Within 1.5 eV of the Fermi level it is lowest (0.45) at +0.25 eV."]}, "run_times": {"this_property": ["Our DFT code, r²SCAN single point with density of states (6 atoms, 567 k-points, 3,468-point k-mesh for the density of states): 18 s on 16 vCPUs (AMD EPYC)."]}}